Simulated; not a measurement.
{"fragment": "cyclo[C(CH2CH3)(SiH)CHCHCHCH]", "formula": "SiC7H10", "face": "CsCl-type RuSi(110)", "about": "Part of a network of reactions for the thermal atomic layer deposition of RuSi on itself. The slab was cut from the crystal at rev-vdW-DF2's lattice (a = 2.931 Å), and is 6.3 Å thick, with its lowest 50% of atoms held and Ru and Si outermost. In rev-vdW-DF2 it had the lowest surface energy of 8 endings of 5 low-index faces that aren't polar, each in its smallest cell, at chemical potentials midway between those of the film's equilibria with its two neighbouring solids. In rev-vdW-DF2's tests of this slab with Cl, CO and an adatom, a finer k-mesh than the energies' moved an energy of adsorption by up to 0.03 eV (1.5%), a wider cell (where the site was the same) by 0.02 eV (1.1%), and more held layers by 0.04 eV (2.2%), where the percentages are of those energies' mean size. The film is taken to be this form of the crystal, though it may grow in another, or be amorphous.", "method": "Plane-wave PAW DFT. rev-vdW-DF2 made the structures and vibrations, from starts that learned potentials proposed, and r²SCAN+rVV10, optB88-vdW and RPBE are single points on those structures. optB88-vdW is close kin to rev-vdW-DF2, so their agreement shows little, and RPBE has no dispersion, so it binds large fragments too weakly. A star marks what is adsorbed. Each fragment is alone in its cell on a clean face, where a film that grows is crowded and rough. Energies are electronic, with no zero-point energy unless they say so. The slab is Ru32Si32, with its lowest 32 atoms held, in a cell of 0.97 nm² by 25 Å, with a dipole correction. Its k-mesh is 2×2 shifted for structures and 3×3 for energies, which are extrapolated from a Gaussian smearing of 0.2 eV. Each energy had a search for lower electronic states. rev-vdW-DF2's also tested for a magnet, and the other methods have spin only where it found one. Free molecules and solids were relaxed in rev-vdW-DF2 too, in cells and meshes of their own, and each method has one cutoff for them and the slab. Atoms count as bonded within 1.22 times the sum of their covalent radii plus 0.1 Å, and hollows of different stacking aren't told apart. Wavenumbers are with the slab held still, so by the reduced mass the stretch of a bond to one of its atoms is too low, by up to about half where that atom is much the lighter.", "search": "The learned potential PET-MAD relaxed 112 starts, which were made by docking it at random sites. It then tried 96 changes to the lowest. Another learned potential relaxed 144 more starts. DFT relaxed 2 of the proposed structures.", "known_errors": ["Against 9 binding energies of H, O and small molecules on Ru, Rh and Ir, derived from measurements, the mean absolute error was 0.33 eV (29% of the mean size) in rev-vdW-DF2, 0.49 (43%) in r²SCAN+rVV10, 0.33 (29%) in optB88-vdW and 0.29 (25%) in RPBE. In rev-vdW-DF2, all of them were too strong. RPBE's error is mostly that of NH₃ and two alkanes, which it binds too weakly or not at all. In rev-vdW-DF2, 7 differences between them of over 0.2 eV (0.61 on average) were 25% off, and 100% had the right sign. So rev-vdW-DF2 missed our pass mark (0.2 eV and 25%, with differences under 50% off and 85% right in sign). Trends between faces are barely tested. No measured case had a halogen, a precursor or a large ligand, or was on Mo or a compound.", "A random 75 early fragments were searched again, about three times as hard and from another seed. In rev-vdW-DF2 that found a state over 0.1 eV lower (3% of a mean formation energy) in 6 of them, by at most 0.8 eV. The larger ones among them had had about 50 to 65 starts on PET-MAD, where later ones have 112."], "first_starts_that_became_something_else_on_PET-MAD": {"[CH3][CH2][C]12[CH][CH][CH][CH]1[SiH]2*": 21, "cyclo[C(CH2CH3)(Si)CHCHCHCH]* + H*": 3, "[CH3][CH2][C]12[CH]3[CH][CH][CH]1[SiH]32*": 3, "cyclo[C(CH2CH3)(SiH2)CCHCHCH]*": 2, "others": 13}, "formation_energy_eV": {"reaction": "7 CH4(g) + SiH4(g) → cyclo[C(CH2CH3)(SiH)CHCHCHCH]* + 11 H2(g)", "rev-vdW-DF2": 5.31, "r²SCAN+rVV10": 6.17, "optB88-vdW": 5.55, "RPBE": 8.07, "range": "2.76 eV, 44% of their mean size (0.86 eV without RPBE)", "signs": "agree"}, "in_rev-vdW-DF2": {"bonded": "Si to 2 Ru and 1 Si; C to 1 Ru (×4)", "bonds_to_the_slab_Å": {"Si9–Ru(s)": [2.44, 2.46], "Si9–Si(s)": [2.57], "C11–Ru(s)": [2.34], "C13–Ru(s)": [2.27], "C15–Ru(s)": [2.27], "C17–Ru(s)": [2.32]}, "own_bonds_Å": {"C1–C5": 1.53, "C5–C8": 1.57, "C8–Si9": 1.99, "Si9–H10": 1.5, "C8–C11": 1.53, "C11–C13": 1.42, "C13–C15": 1.49, "C8–C17": 1.53, "C15–C17": 1.42}, "bader_charge_e": 0.02, "bader_charges_e": {"C1": 0.03, "C5": 0.05, "C8": -0.55, "Si9": 1.46, "C11": -0.12, "C13": -0.13, "C15": -0.13, "C17": -0.12}, "work_function_eV": {"clean": 5.14, "with_it": 4.21}, "d_band_centre_of_the_bonded_atoms_when_clean_eV": -1.33, "largest_move_of_a_slab_atom_Å": 0.23, "wavenumbers_cm-1": "76 93 135 147 163 177 201 260 283 338 349 369 406 436 467 559 597 735 747 758 780 802 807 859 893 909 924 963 979 1015 1036 1053 1081 1111 1216 1257 1290 1296 1320 1364 1368 1427 1445 1451 2063 2904 2946 2947 3007 3015 3069 3080 3091 3099", "structure_Å": "C1 0.00 0.00 4.74; H2 -0.23 -0.02 5.82; H3 1.05 0.32 4.64; H4 -0.63 0.77 4.28; C5 -0.24 -1.38 4.13; H6 -1.24 -1.74 4.40; H7 0.48 -2.10 4.56; C8 -0.11 -1.45 2.57; Si9 -1.62 -0.40 1.83; H10 -2.41 0.02 3.04; C11 -0.07 -2.94 2.21; H12 -0.87 -3.58 2.60; C13 1.28 -3.37 2.14; H14 1.63 -4.34 2.50; C15 2.15 -2.17 2.13; H16 3.18 -2.21 2.48; C17 1.32 -1.02 2.20; H18 1.70 -0.06 2.56; Si(s) -0.37 -1.30 -0.23; Ru(s) -2.89 -1.28 -0.08; Ru(s) -1.24 1.09 -0.07; Ru(s) 0.45 -3.63 0.04; Ru(s) 2.11 -1.30 0.03"}, "run_times": ["a search for a fragment's poses with the learned potential PET-MAD (82 atoms): 524 s on 16 vCPUs (Intel Xeon).", "relaxations with a learned potential, and not DFT (82 atoms): 26 s on one shared H100.", "rev-vdW-DF2 relaxation of a slab, 3 runs (64 to 82 atoms): 22 to 246 s each on 16 vCPUs (AMD EPYC, Intel Xeon).", "rev-vdW-DF2 single point on a slab, with a search for lower electronic states, 3 runs (64 to 82 atoms): 13 to 198 s each on 16 vCPUs (AMD EPYC).", "r²SCAN+rVV10 single point on a slab, with a search for lower electronic states, 2 runs (64 to 82 atoms): 79 to 981 s each on 16 vCPUs (AMD EPYC, Intel Xeon).", "optB88-vdW single point on a slab, with a search for lower electronic states, 2 runs (64 to 82 atoms): 22 to 41 s each on 16 vCPUs (AMD EPYC).", "RPBE single point on a slab, with a search for lower electronic states, 2 runs (64 to 82 atoms): 19 to 22 s each on 16 vCPUs (AMD EPYC).", "rev-vdW-DF2 force constants of an adsorbate by finite differences in the DFT code, 3 runs (82 atoms): 317 to 2,311 s each on 16 vCPUs (AMD EPYC, Intel Xeon)."]}